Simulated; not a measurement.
{"formula": "InGaSe3", "space_group": "Cmc2_1", "property": "piezoelectric response", "method": {"name": "r²SCAN+rVV10, from the Berry phases and stresses of strained cells, the Born charges and the vibrations at Γ, at 0 K, with the response to a field in r²SCAN", "program": "dft", "known_error": "In our tests of r²SCAN on three crystals like wurtzite, d₃₃ was 2 to 20% from the measured one, and a soft crystal's coefficients, or those whose electrons' and atoms' parts largely cancel, can be much further off."}, "notes": ["The coefficients are the independent ones of one domain, in Voigt's notation, with x along a and y in the plane of a and b. e is for a held strain, and d for a free crystal.", "The remaining notes are on the crystal's structure and ground state.", "The gap in r²SCAN+rVV10 is typically 20 to 30% too narrow, by our tests."], "caution": "Some of these results are doubtful; see the notes after them.", "structure": {"cell": {"a": 3.928, "b": 20.227, "c": 6.449}, "sites": [["In", "4a", 0, 0.1654, 0], ["Ga", "4a", 0, 0.383, 0.0587], ["Se", "4a", 0, 0.0632, 0.7089], ["Se", "4a", 0, 0.2778, 0.2459], ["Se", "4a", 0, 0.3993, 0.6953]], "relaxed_in": "r²SCAN+rVV10", "starting_structure": "a calculated one from the Alexandria database"}, "values": {"largest_longitudinal_e_C_per_m2": 0.18, "largest_longitudinal_d_pC_per_N": null, "largest_shear_d_pC_per_N": null, "size_of_hydrostatic_d_pC_per_N": 0.9, "largest_longitudinal_g_mV_m_per_N": null, "largest_thickness_coupling_k2_percent": 0.2, "largest_shear_thickness_coupling_k2_percent": null, "largest_clamped_film_e31f_C_per_m2": 0.18, "largest_harvesting_figure_GPa": 0.4, "e_C_per_m2": {"e15": 0.11, "e24": 0.05, "e31": 0.01, "e32": 0.01, "e33": -0.18}, "d_pC_per_N": null, "elastic_constants_GPa": {"C11": 97.3, "C12": 19.7, "C13": 26.8, "C22": 37.6, "C23": 11.1, "C33": 108, "C44": 2.2, "C55": 26.1, "C66": 13.8}}, "ground_state": {"method": "r²SCAN+rVV10", "program": "dft", "energy_above_hull_meV_per_atom": 0, "magnetic_order": "none"}, "notes_on_the_results": {"notes": ["Strain coefficients, for a free crystal, as calculated but too unsure to count: d₁₅ = 4.3, d₂₄ = 21.5, d₃₁ = 0.5, d₃₂ = 0.4 and d₃₃ = −1.9 pC/N.", "The longitudinal e is largest in size along c, at −0.18 C/m². Of that, +0.36 comes from the electrons with the atoms held, and −0.54 from the atoms' shifts, to which the vibration at 273 cm⁻¹ (59% Ga and 41% Se, by kinetic energy) gives −0.27.", "A plate's most nearly longitudinal thickness vibration has a coupling k² of up to 0.2%, with the plate's normal along c. Along it, the static permittivity with the cell held is 14.9, and the stiffness against stretching is 108 GPa. A shear thickness vibration's k² is too unsure to count as a result, since a small error in the forces would change it by more than a quarter.", "In a film that its substrate holds in the plane, the transverse coefficient e₃₁,f, which is the charge on its faces for a stretch in the plane, is up to 0.18 C/m² in size, with the film's normal along (x, y, z) = (0.87, 0.00, 0.49). The harvesting figure e₃₁,f²/ε is up to 0.4 GPa, with the normal along (x, y, z) = (0.00, 0.99, 0.14), where the film's relative permittivity is 8.3.", "The strain coefficients d are too unsure to count one by one, since together they would change by more than a quarter with C₁₁, C₂₂, … C₆₆ each 1 GPa stiffer and the vibrations stiffer by their likely error. Most of that change comes from the elastic constants. So stiffened, the largest longitudinal d would be 3.2 pC/N, a plate's largest voltage coefficient g would be 37.4 mV m/N and the largest shear coefficient would be 8.8 pC/N. The hydrostatic coefficient, which is the polarisation that an equal pressure on all sides gives, is less sensitive, and is 0.9 pC/N in size. For a field along the polar axis, in whichever sense gives the larger result, the least of the three principal strain coefficients is −0.5 pC/N. That is no further from zero than its error of 0.8 pC/N, so its sign isn't settled.", "Those oversensitive figures came out as follows: the shear k² 1.4%, the largest longitudinal d 8.1 pC/N, a plate's largest g 91.8 mV m/N and the largest shear coefficient 21.5 pC/N."]}, "run_times": {"this_property": ["r²SCAN+rVV10 finite-difference Γ-point phonons with their ground state (10 atoms, 60 k-points): 10 min on 16 vCPUs (AMD EPYC).", "r²SCAN DFPT permittivity and Born charges with their ground state (10 atoms, 60 k-points, 512-point k-mesh for the field's response in a reduced basis): 5.2 min on 16 vCPUs (Intel Xeon).", "r²SCAN+rVV10 single point with Berry-phase polarisation, 7 runs (10 atoms, 405 k-points): 39 to 74 s each on 16 vCPUs (AMD EPYC), summing to 6.6 min.", "Together these used 5.9 vCPU-hours."]}}